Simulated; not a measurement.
{"material": "amorphous Ga₂O₃", "defect": "Li in place of Ga", "method": "These results are calculated by density functional theory, in the hybrid HSE06 unless a key names another functional. The film is modelled by 6 periodic cells, with no surface, which were chosen from 8 for a low energy and a wide gap. First the learned potential PET-MAD-S 1.6 quenched them from the melt at about 50 K/ps, with springs to keep hot anions from pairing. r²SCAN then aged each by keeping whichever of over 100 local disturbances lowered it, and r²SCAN+rVV10 relaxed it to zero stress. Plain r²SCAN then relaxed its atoms once more. Each site is a random Ga atom of a cell. The film only relaxes about the defect, and isn't melted or annealed with it, so an impurity that was there during growth may be bonded otherwise. Our plane-wave PAW DFT code relaxed each charge at fixed volume and spin, first in r²SCAN (500 eV) from distorted starts and from the neighbouring charges' structures, and then in HSE06 (450 eV) from the best of those, at the k-point (¼, ¼, ¼), with Γ too for the band edges. Spin–orbit coupling and zero-point motion are left out. Charged cells have Kumagai and Oba's correction, and vertical levels that of Gake et al., both in our own code, with the film's dielectric constants from perturbation theory in r²SCAN, at Γ in one to three of its cells.", "known_error": "In our tests, mostly on vacancies, H and main-group guests in oxides and nitrides, a site's thermodynamic level in HSE06 moved by 0.05 eV in VASP at the same structures (root mean square), by 0.2 in a cell four times as large, and by 0.2 with 60% more starts, which moved a mean of six sites by 0.1. Most hardly moved, and a few by 1 eV or more. Those starts moved HSE06's vertical levels by 0.4 eV, and formation energies in both HSE06 and r²SCAN by 0.2, apart from two sites in Si₃N₄. Where we compared them, HSE06's gaps of such cells lay from about 1.5 eV under measured ones (SiO₂ and AlN) to about 1 over (Nb₂O₅), so whether a level near an edge is in a real film's gap isn't settled.", "check_against_measurements": "In HSE06, eleven vertical levels in amorphous oxides were 0.9 eV from measured absorption, photoemission and detrapping energies (root mean square), which misses our bar of 0.6, though an absorption also has the attraction that these leave out. The error in a change was 1.2 eV, against 2.1 for predicting none. HSE06's thermodynamic levels in two silicate glasses failed against redox potentials in melts: under 80% of pairs were in order, and changes were worse than predicting none. A melt compensates each charge and these cells don't, and the errors follow the defect's charge, by about 1 eV for each unit.", "definitions": "A level is the Fermi level at which two relaxed charges are equal in energy, whatever barrier lies between them. A vertical level keeps the atoms of its first charge, and has no attraction between electron and hole. Each method's edges are its own highest filled and lowest empty levels of the same cell with nothing added. They can be tail states, and they and the film's own traps can lie on the miscoordinated atoms that a fast quench leaves. U is the level at which a charge gains an electron less that at which it loses one. It is given only at sites where every carrier is on or beside the defect, and the spin on the Li changes in both steps with no bond between anions made or broken, so its mean needn't be the difference of the mean levels. A carrier counts as spread if under about half of it lies in a sphere of 15 atoms' volume. So small a cell can't hold a shallow, hydrogen-like state. A state with no unpaired electron is spin-restricted. Each method has its own state of each charge, which is the lowest that it found, except that one with a spread carrier has to be 0.7 eV lower to count, and one with a carrier trapped elsewhere 0.5 eV. Charges that weren't tried can be lower, as the film itself can trap further carriers. A bond is any contact within 0.45 Å of the covalent radii's sum that no third atom bridges at over 80°. Formation energies have the Fermi level at the method's own valence edge, and exchange atoms with bcc Li and α-Ga. They leave out what the glass itself gained, where undoing the defect shows a gain. If the Li held all the change, its formal valence would be the charge plus 3. An atom's spin or share is that in its Voronoi cell.", "charges_tried": ["0", "−1", "−2"], "site": "1 of 6", "place_angstrom": [2.4, 1.36, 5.32], "bonds_of_the_Ga_that_was_there_in_r2scan": "O at 1.92, O at 1.96, O at 1.99, O at 2.01, O at 2.06, O at 2.13 Å", "the_host_cells_atoms_by_number_of_bonds_in_r2scan": {"Ga": {"4": 16, "5": 20, "6": 6}, "O": {"2": 1, "3": 50, "4": 12}}, "structure_before_relaxing_made_from_the_r2scan_host": {"lattice_angstrom": [[11.111, 0.098, 0.059], [0.102, 10.433, 0.263], [0.052, 0.265, 10.515]], "positions_angstrom": {"Ga1": [1.2, 8.9, 10.68], "Ga2": [6.72, 6.31, 1.29], "Ga3": [4.69, 10.46, 4.02], "Ga4": [0.75, 6.71, 3.29], "Ga5": [3.93, 7.1, 3.35], "Ga6": [7.64, 6.76, 4.57], "Ga7": [7.87, 10.58, 6.47], "Ga8": [4.87, 10.24, 7.3], "Ga9": [8.64, 5.41, 9.49], "Ga10": [9.61, 8.95, 4.11], "Ga11": [8.02, 1.93, 9.23], "Ga12": [0.39, 2.63, 6.72], "Ga13": [7.77, 4.08, 3.4], "Ga14": [0.97, 6.97, 7.98], "Ga15": [3.79, 9.96, 0.9], "Ga16": [10.51, 0.43, 1.22], "Ga17": [8.23, 3.24, 6.55], "Ga18": [3.12, 8.26, 6.11], "Ga19": [4.16, 3.68, 3.56], "Ga20": [2.59, 4.76, 1.36], "Ga21": [6.22, 7.37, 7.66], "Ga22": [4.3, 7.14, -0.04], "Ga23": [2.93, 4.66, 9.01], "Ga24": [0.08, 9.61, 6.34], "Ga25": [8.02, 1.29, 3.11], "Ga26": [6.53, 9.09, 2.54], "Ga27": [5.93, 2.19, 5.08], "Ga28": [11.17, 5.56, 0.23], "Ga29": [2.01, 1.66, 2.13], "Ga30": [10.14, 5.52, 5.84], "Ga31": [9.03, 7.78, 7.33], "Ga32": [10.0, 10.26, 9.36], "Ga33": [2.04, 0.91, 8.44], "Ga34": [4.84, 1.81, 9.4], "Ga35": [6.63, 9.51, 9.96], "Ga36": [2.34, 5.07, 5.67], "Ga37": [6.11, 4.3, 9.17], "Ga38": [0.19, 2.93, 9.98], "Ga39": [1.76, 9.59, 3.54], "Ga40": [5.45, 4.99, 6.27], "Ga41": [9.3, 7.79, 1.32], "O42": [0.67, 5.65, 4.84], "O43": [8.42, 4.74, 5.06], "O44": [9.87, 1.63, 9.94], "O45": [1.35, 1.06, 3.73], "O46": [4.57, 8.45, 7.22], "O47": [9.44, 6.3, 0.33], "O48": [6.98, 5.29, 10.53], "O49": [6.32, 3.35, 6.48], "O50": [10.19, 9.11, 7.94], "O51": [9.38, 10.47, 2.79], "O52": [3.31, 0.21, 2.27], "O53": [7.96, 6.62, 8.27], "O54": [5.05, 6.97, 1.65], "O55": [0.92, 10.22, 9.39], "O56": [5.86, 0.36, 5.68], "O57": [6.41, 2.52, 10.02], "O58": [6.35, 0.44, 2.95], "O59": [6.27, 6.57, 5.77], "O60": [1.62, 4.32, 10.32], "O61": [8.36, 1.51, 7.41], "O62": [7.78, 8.47, 3.81], "O63": [10.22, 7.58, 2.89], "O64": [8.16, 10.44, 9.82], "O65": [10.25, 4.5, 9.85], "O66": [0.38, 8.89, 4.62], "O67": [3.64, 5.74, 10.38], "O68": [8.52, 2.85, 2.34], "O69": [0.92, 5.52, 1.83], "O70": [4.03, 4.3, 5.38], "O71": [4.33, 3.49, 8.84], "O72": [3.28, 6.74, 5.17], "O73": [3.1, 8.75, 10.64], "O74": [2.18, 5.53, 7.55], "O75": [7.44, 8.9, 7.27], "O76": [5.54, 0.32, 8.58], "O77": [3.28, 0.93, 7.07], "O78": [2.23, 7.81, 2.95], "O79": [1.09, 9.78, 1.73], "O80": [7.93, 3.86, 8.5], "O81": [5.6, 9.77, 0.94], "O82": [10.49, 6.39, 7.51], "O83": [9.42, 10.05, 5.62], "O84": [0.97, 7.19, 9.83], "O85": [3.13, 3.08, 2.04], "O86": [3.21, 1.14, 9.99], "O87": [0.48, 1.89, 1.13], "O88": [9.24, 7.21, 5.5], "O89": [3.11, 9.82, 5.07], "O90": [5.81, 7.92, 9.49], "O91": [5.99, 3.47, 3.66], "O92": [4.11, 1.82, 4.41], "O93": [7.49, 8.07, 1.14], "O94": [7.46, 5.83, 2.9], "O95": [3.5, 5.32, 2.93], "O96": [1.15, 2.55, 8.43], "O97": [0.75, 0.82, 6.42], "O98": [10.28, 9.09, 0.47], "O99": [5.37, 5.64, 8.01], "O100": [1.76, 3.19, 5.65], "O101": [7.83, 1.84, 4.92], "O102": [1.56, 8.43, 7.06], "O103": [5.03, 8.63, 3.61], "O104": [10.06, 3.75, 6.6], "Li105": [2.4, 1.36, 5.32]}}, "gap_in_hse06_ev": 3.86, "gap_in_r2scan_ev": 2.68, "levels": [{"charges": "0/−1", "above_valence_edge_in_hse06_ev": 1.47, "below_conduction_edge_in_hse06_ev": 2.4, "above_valence_edge_in_r2scan_ev": 0.44, "notes_on_hse06": ["Here the spin changes on the atoms beside the Li, and hardly on the Li itself."]}, {"charges": "−1/−2", "above_valence_edge_in_hse06_ev": 1.37, "below_conduction_edge_in_hse06_ev": 2.49, "above_valence_edge_in_r2scan_ev": 0.57, "notes_on_hse06": ["Here the spin changes on the atoms beside the Li, and hardly on the Li itself."]}, {"charges": "0/−2", "above_valence_edge_in_hse06_ev": 1.42, "below_conduction_edge_in_hse06_ev": 2.45, "above_valence_edge_in_r2scan_ev": 0.5}], "vertical_levels": [{"from_charge": "−1", "to_charge": "−2", "above_valence_edge_in_hse06_ev": 3.59, "below_conduction_edge_in_hse06_ev": 0.28}], "states_in_hse06": [{"charge": "0", "unpaired_electrons": 0, "carriers": "on or beside the defect", "lowest_of_the_charges_tried_at_fermi_levels": "below 1.42 eV", "formation_energy_in_r2scan_ev": 3.67, "bonds_of_the_added_Li": "O at 1.88, O at 1.90, O at 2.09, O at 2.11 Å", "new_bonds_between_anions": ["O45–O89 at 1.44 Å"], "other_minima": [{"uncorrected_energy_over_this_in_hse06_ev": -0.12, "unpaired_electrons": 0, "carriers": "some trapped elsewhere in the film"}, {"uncorrected_energy_over_this_in_hse06_ev": 0.54, "unpaired_electrons": 2}], "unpaired_electrons_tried_in_either_method": [0, 2], "starts": {"HSE06": 4, "r²SCAN": 16}, "largest_force_ev_per_angstrom": 0.026, "relaxed_positions_of_atoms_that_moved_over_0.15_angstrom": {"Ga18": [3.17, 8.16, 6.23], "Ga29": [2.34, 1.65, 1.39], "Ga33": [1.73, 0.86, 8.09], "Ga34": [4.6, 1.76, 9.17], "O43": [8.53, 4.93, 4.88], "O45": [2.17, 0.12, 4.74], "O56": [5.95, 0.45, 5.83], "O57": [6.24, 2.44, 9.87], "O76": [5.42, 0.16, 8.71], "O77": [3.4, 1.06, 7.45], "O86": [3.22, 1.25, 10.35], "O89": [3.49, 9.86, 5.36], "O91": [6.07, 3.62, 3.68], "O92": [4.32, 1.88, 4.34], "O97": [0.47, 0.87, 6.65], "O100": [1.69, 3.35, 5.6], "Li105": [2.88, 1.89, 5.58]}}, {"charge": "−1", "unpaired_electrons": 1, "carriers": "on or beside the defect", "formation_energy_in_r2scan_ev": 4.11, "correction_included_in_hse06_ev": 0.29, "bonds_of_the_added_Li": "O at 1.94, O at 1.95, O at 2.04, O at 2.32, O at 2.33 Å", "atoms_with_most_spin": [{"atom": "O45", "spin": 0.9, "from_the_added_atom_angstrom": 2.0, "bonds": "Ga at 1.99, Ga at 2.02, Li at 2.04 Å"}], "other_minima": [{"uncorrected_energy_over_this_in_hse06_ev": 0.11, "unpaired_electrons": 1}, {"uncorrected_energy_over_this_in_hse06_ev": 0.28, "unpaired_electrons": 1}, {"uncorrected_energy_over_this_in_hse06_ev": 0.31, "unpaired_electrons": 1, "carriers": "some trapped elsewhere in the film"}], "unpaired_electrons_tried_in_either_method": [1], "starts": {"HSE06": 4, "r²SCAN": 16}, "largest_force_ev_per_angstrom": 0.021, "relaxed_positions_of_atoms_that_moved_over_0.15_angstrom": {"Ga12": [0.42, 2.72, 6.59], "Ga29": [2.21, 1.6, 1.62], "Ga33": [1.75, 0.85, 8.08], "Ga34": [4.55, 1.77, 9.23], "O43": [8.47, 4.88, 4.95], "O45": [1.53, 1.16, 3.43], "O57": [6.24, 2.45, 9.86], "O66": [0.38, 9.04, 4.58], "O76": [5.44, 0.17, 8.79], "O77": [3.45, 1.03, 7.54], "O81": [5.65, 9.71, 1.08], "O86": [3.18, 1.3, 10.42], "O100": [1.69, 3.37, 5.55], "Li105": [2.49, 1.63, 5.17]}}, {"charge": "−2", "unpaired_electrons": 0, "lowest_of_the_charges_tried_at_fermi_levels": "above 1.42 eV", "formation_energy_in_r2scan_ev": 4.67, "correction_included_in_hse06_ev": 0.79, "bonds_of_the_added_Li": "O at 1.95, O at 1.98, O at 2.04, O at 2.31, O at 2.34 Å", "other_minima": [{"uncorrected_energy_over_this_in_hse06_ev": 0.21, "unpaired_electrons": 0}], "unpaired_electrons_tried_in_either_method": [0], "starts": {"HSE06": 3, "r²SCAN": 9}, "largest_force_ev_per_angstrom": 0.024, "relaxed_positions_of_atoms_that_moved_over_0.15_angstrom": {"Ga16": [10.84, 0.61, 1.98], "Ga34": [4.68, 1.78, 9.1], "Ga38": [0.1, 2.86, 9.84], "O44": [9.82, 1.74, 9.54], "O45": [0.96, 0.97, 3.33], "O47": [9.4, 6.15, 0.47], "O57": [6.3, 2.47, 9.82], "O61": [8.17, 1.52, 7.32], "O77": [3.48, 1.04, 7.31], "O79": [1.05, 9.61, 1.78], "O87": [0.52, 1.87, 0.96], "O97": [0.78, 0.83, 6.58], "O98": [10.29, 8.88, 0.35], "O100": [1.72, 3.32, 5.53], "Li105": [2.68, 1.59, 5.51]}}]}